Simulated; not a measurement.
{"formula": "Pt11Al5", "space_group": "P2/m", "property": "relaxed structure and formation energy", "method": {"name": "r²SCAN", "program": "our DFT code", "known_error": "On alloys and other crystals with few anions or none in our tests, it missed measured formation enthalpies by 0.05 eV per atom and volumes by 1.5% on average. Its competing phases and elements may have used any of our builds. Put on one zero, their energies agreed within 0.13 meV per atom in nine of ten, but about one magnetic run in fifty ended in another state."}, "notes": ["A learned potential took the relaxation's first steps, and DFT finished it. No distortion of lower symmetry was looked for, except any that an order of spins or orbitals brings, so the crystal may be unstable against one.", "The values with spin–orbit coupling rest on a further run, with no atom moved. All the others leave it out. In our tests on six compounds, our DFT code and VASP differed by 0.01 eV per atom on average in the coupling's effect on the formation energy.", "The hull is built from a list of measured and predicted phases of these elements, in the same method. Most of those were relaxed by a learned potential and then loosely by DFT, which in a few left the potential's cell as it was.", "In our tests the cohesive energies of 22 transition metals missed by 0.4 eV per atom on average, and a compound carries its elements' errors in proportion.", "The states at the Fermi level are averaged over about 0.1 eV.", "A label such as Pt1 counts that element's sites, in the structure's order.", "The formation energy is relative to fcc Pt and fcc Al.", "Our list of phases has no other structure of this formula, so none was compared."], "structure": {"cell": {"a": 5.47, "b": 3.913, "c": 10.95, "beta": 92.25}, "sites": [["Pt", "1a", 0, 0, 0], ["Pt", "1c", 0, 0, 0.5], ["Pt", "1d", 0.5, 0, 0], ["Pt", "2m", 0.0382, 0, 0.2486], ["Pt", "2m", 0.4649, 0, 0.7335], ["Pt", "2n", 0.2493, 0.5, 0.8734], ["Pt", "2n", 0.2901, 0.5, 0.3969], ["Al", "1g", 0.5, 0, 0.5], ["Al", "2n", 0.2002, 0.5, 0.6371], ["Al", "2n", 0.2616, 0.5, 0.1241]], "relaxed_in": "r²SCAN", "before_relaxation": {"source": "a guess, made by putting other elements into another crystal's structure, and relaxing or resizing it with learned potentials", "space_group": "P2/m", "cell": {"a": 5.477, "b": 3.921, "c": 10.968, "beta": 92}, "sites": [["Pt", "1a", 0, 0, 0], ["Pt", "1c", 0, 0, 0.5], ["Pt", "1d", 0.5, 0, 0], ["Pt", "2m", 0.0401, 0, 0.2481], ["Pt", "2m", 0.4639, 0, 0.734], ["Pt", "2n", 0.2468, 0.5, 0.8732], ["Pt", "2n", 0.2906, 0.5, 0.3963], ["Al", "1g", 0.5, 0, 0.5], ["Al", "2n", 0.2015, 0.5, 0.637], ["Al", "2n", 0.2639, 0.5, 0.1245]]}}, "values": {"formation_energy_eV_per_atom": -0.857, "energy_above_hull_meV_per_atom": 6, "cohesive_energy_eV_per_atom": 5.88, "band_gap_eV": 0.0, "states_at_fermi_level_per_eV_per_atom": 0.35, "unenhanced_sommerfeld_coefficient_mJ_per_K2_per_mol_of_atoms": 0.82, "density_g_per_cm3": 16.17, "volume_Å3_per_atom": 14.64, "magnetic_order": "none", "formation_energy_with_spin_orbit_eV_per_atom": -0.826, "band_gap_with_spin_orbit_eV": 0.0, "states_at_fermi_level_with_spin_orbit_per_eV_per_atom": 0.31, "dimensions_of_bonding": 3, "is_polar": false, "nearest_neighbours_Å": {"Pt–Al": 2.51, "Pt–Pt": 2.72}, "neighbours": {"Pt1 and Pt3": "8 Pt at 2.72 to 2.92 Å and 4 Al at 2.74 to 2.75 Å [cuboctahedron]", "Pt2 and Pt7": "6 Al at 2.51 to 2.99 Å and 6 Pt at 2.77 to 2.86 Å", "Pt4 and Pt6": "4 Al at 2.59 to 2.80 Å and 8 Pt at 2.72 to 2.86 Å [cuboctahedron]", "Pt5": "5 Al (1 at 2.57, 2 at 2.63 and 2 at 2.88 Å) and 7 Pt at 2.72 to 2.92 Å [cuboctahedron]", "Al1": "8 Pt (4 at 2.51, 2 at 2.57 and 2 at 2.73 Å) and 4 Al at 2.99 Å [distorted cuboctahedron]", "Al2": "10 Pt at 2.59 to 2.83 Å and 2 Al at 2.99 Å [cuboctahedron]", "Al3": "12 Pt at 2.67 to 2.99 Å [cuboctahedron]"}, "lowest_mixture_of_other_formulas": [{"formula": "Pt2Al", "space_group": "Pmma", "share_of_atoms": 0.75, "formation_energy_eV_per_atom": -0.906, "structure_is_from": "the Materials Project"}, {"formula": "Pt3Al", "space_group": "P4/mbm", "share_of_atoms": 0.25, "formation_energy_eV_per_atom": -0.736, "structure_is_from": "the Materials Project"}], "energy_above_that_mixture_meV_per_atom": 6}, "notes_on_the_results": {"notes": ["The relaxed crystal is itself among the listed phases, one built by analogy with a form of Pt₁₁In₅.", "No lower state came from starting with parallel spins."]}, "run_times": {"relaxation_and_ground_state": ["The learned potential PET-MAD, first guess at the structure, which DFT may not use (16 atoms): 12 s on 4 vCPUs (Intel Xeon).", "Our DFT code, r²SCAN single point, 2 runs (16 atoms): 14 s (140 k-points, light settings) and 19 s (48 k-points, spin-polarised) on 4 vCPUs (Intel Xeon).", "Our DFT code, r²SCAN single point, 3 runs (16 atoms): from 16 s (140 k-points, spin-polarised, light settings) to 22 s (378 k-points) on 16 vCPUs (Intel Xeon), summing to 57 s.", "Our DFT code, r²SCAN relaxation (16 atoms, 168 k-points, 5 steps): 8 s on 16 vCPUs (AMD EPYC).", "Our DFT code, r²SCAN single point with band energies (16 atoms, 180 k-points, bands at 263 k-points): 28 s on 16 vCPUs (Intel Xeon).", "Our DFT code, r²SCAN single point with density of states (16 atoms, 96 k-points, 768-point k-mesh for the density of states): 15 s on 16 vCPUs (Intel Xeon).", "Our DFT code, r²SCAN+SOC single point with density of states (16 atoms, 96 k-points, 768-point k-mesh for the density of states): 86 s on 16 vCPUs (Intel Xeon).", "Together these used 55 vCPU-minutes."]}}